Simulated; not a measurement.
{"formula": "Ag", "space_group": "Fm-3m", "property": "sound speeds, the Debye temperature, and rough estimates of the thermal conductivity", "method": {"name": "Christoffel's equation for sound, starting from the crystal as relaxed in LDA", "program": "dft", "run_in": "LDA", "by_quantity": ["Debye temperature, longitudinal speed of sound, transverse speed of sound: LDA, from the elastic constants"], "in_general": "The elastic constants, from strained cells in the ground state's own method, give the speeds and the Debye temperature. Cahill's model gives the conductivity of a glass, and Slack's formula a rough one for the crystal, with no scattering calculated and the anharmonicity guessed from Poisson's ratio. In our test on 51 measured crystals, with r²SCAN's elastic constants, Slack's was typically off by a factor of 2.6, either way. The ground state's own program gives the stresses. Our own scripts fit the elastic constants to them, and apply the published formulas."}, "structure": {"cell": {"a": 4.001}, "sites": [["Ag", "4a", 0, 0, 0]], "relaxed_in": "LDA", "starting_structure": "a measured one from the Crystallography Open Database"}, "values": {"longitudinal_sound_speed_of_a_polycrystal_in_km/s": 4.13, "shear_sound_speed_of_a_polycrystal_in_km/s": 1.85, "Debye_mean_of_the_sound_speeds_in_km/s": 2.06, "highest_sound_speed_in_any_direction_in_km/s": 4.41, "lowest_sound_speed_in_any_direction_in_km/s": 1.35, "acoustic_impedance_of_a_polycrystal_in_MRayl": 46.2, "Debye_temperature_from_the_elastic_constants_in_K": 244, "least_lattice_thermal_conductivity_at_300_K_by_Cahill's_model_in_W/(m_K)": 0.64, "lattice_thermal_conductivity_at_300_K_by_Slack's_formula_in_W/(m_K)": null}, "notes_on_the_results": {"notes": ["Sound, from the elastic constants by the DFT code's LDA: in a polycrystal 4.13 km/s lengthwise and 1.85 in shear, from a bulk modulus of 140 GPa, a shear modulus of 38.5 GPa and a density of 11.19 g/cm³. Its acoustic impedance is 46.2 MRayl.", "The three waves' speeds in km/s are 3.86, 2.29 and 2.29 along a. Over all directions they range from 1.35 to 4.41.", "Debye temperature: 244 K, from a mean speed of 2.06 km/s, which is over the single crystal's directions and weights the slowest waves most.", "Cahill's model gives 0.64 W/(m K) at 300 K for the conductivity that its lattice would have as a glass, which is roughly the least that it could have.", "In LDA it is a metal, whose electrons carry and scatter heat, so Slack's estimate is left out."]}, "run_times": {"this_calculation": ["LDA relaxation in a fixed cell for the elastic constants, 2 runs (1 atom, 29×29×29 k-mesh, 1 step): 14 to 15 s each on 4 vCPUs (AMD EPYC)."]}}